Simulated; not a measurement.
{"formula": "Ba2Zn3Si4", "space_group": "C2/m", "property": "orbital make-up of the electronic states", "method": {"name": "r²SCAN, with Löwdin's projections of the states", "program": "our DFT code", "known_error": "In our tests on 61 crystals, our DFT code and VASP agreed within 0.05 eV on a centre and 1 point on a share nine times in ten, but another choice of orbitals often changes a share by 10 to 60% of itself, and typically moves a centre by 0.1 eV, or by 0.3 for an early metal's d and 0.7 for a metal's p."}, "notes": ["Our DFT code projects the states on free atoms' orbitals, made orthogonal by Löwdin's method, and our own script averages over energy, so counts and shares are approximate.", "A shell's centre is the mean energy of the middle 80% of its filled states, over all its element's atoms, and its marks are the means around their 10% and 90% points. Its count includes its share of the bonds, so a formally empty shell has one too.", "In our tests against measurement (in arXiv:1505.05245 and arXiv:2007.11150), r²SCAN put the d states of Zn and Cd 1.6 to 3.2 eV too high.", "Energies are from the Fermi level, and states are counted down to −17 eV. A shell may have gaps between its marks, so its centre is a mean and needn't be a level. Weight in a distant band can pull a mark far out, and the centre too.", "Densities of states are of both spins, and are converged to about 5%, except beside narrow peaks and in dips. Those at the Fermi level are averaged over about 0.1 eV, so beside a steep edge they take in its tail.", "The rest of the states lies in shells that aren't named, such as most elements' outer s, or in no orbital, as between the atoms. Most metals' empty p shells aren't projected on, so their neighbours' counts and shares take in part of that weight.", "The empty d shell of Ba is projected on for the shares, and not for the counts.", "The d shell of Ba is wide enough to take in part of the neighbours' states, so its weight at the Fermi level can be too high.", "These states are calculated without spin–orbit coupling, which would split Ba 5p."], "structure": {"cell": {"a": 11.4, "b": 4.461, "c": 15.294, "beta": 95.44}, "sites": [["Ba", "4i", 0.0643, 0, 0.3673], ["Ba", "4i", 0.1644, 0, 0.0932], ["Zn", "4i", 0.103, 0, 0.8439], ["Zn", "4i", 0.2162, 0, 0.5695], ["Zn", "4i", 0.3431, 0, 0.2987], ["Si", "4i", 0.2659, 0, 0.7412], ["Si", "4i", 0.3943, 0, 0.4687], ["Si", "4i", 0.4387, 0, 0.0585], ["Si", "4i", 0.477, 0, 0.7921]], "relaxed_in": "r²SCAN", "starting_structure": "a guess, made by putting other elements into another crystal's structure, and relaxing or resizing it with learned potentials"}, "values": {"filled_shells": {"Ba 5p": {"electrons_per_atom": 6.0, "centre_eV": -13.65, "lower_mark_eV": -13.9, "upper_mark_eV": -12.1}, "Zn 3d": {"electrons_per_atom": 10.0, "centre_eV": -7.76, "lower_mark_eV": -8.1, "upper_mark_eV": -7.5}, "Si 3p": {"electrons_per_atom": 3.7, "centre_eV": -3.2, "lower_mark_eV": -7.8, "upper_mark_eV": -1.1}}, "states_at_the_fermi_level_per_eV_per_atom": 0.11, "mean_states_per_eV_per_atom_in_ranges_from_the_fermi_level": {"−1.5 to 0 eV": 0.29, "−0.3 to 0 eV": 0.14, "0 to 0.3 eV": 0.17, "0 to 1.5 eV": 0.37}, "shares_at_the_fermi_level_percent": {"Si 3p": 44, "Ba 5d": 25, "Zn 3d": 1, "the rest": 29}, "states_at_the_fermi_level_per_eV_per_atom_of_its_element": {"Ba 5d": 0.13, "Zn 3d": 0.004, "Si 3p": 0.11}}, "ground_state": {"method": "r²SCAN", "program": "our DFT code", "energy_above_hull_meV_per_atom": 36, "magnetic_order": "none"}, "notes_on_the_results": {"notes": ["Within 1.5 eV of the Fermi level the density of states, per eV and atom and averaged over about 0.1 eV, is highest (0.55) at +1.25 eV. Within 1.5 eV of the Fermi level it is lowest (0.11) at −0.05 eV."]}, "run_times": {"this_property": ["Our DFT code, r²SCAN single point with density of states, 2 runs (18 atoms, 243 k-points, 1,280-point k-mesh for the density of states): 78 s to 1.7 min each on 16 vCPUs (AMD EPYC).", "Of these, the runs added for the analysis of the shells (methods run: r²SCAN) used 21 vCPU-minutes.", "Of these, the runs added for the analysis of the Fermi level (methods run: r²SCAN) used 27 vCPU-minutes.", "A calculation may also rest on runs that weren't added for it."]}}